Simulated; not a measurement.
{"formula": "FeBO3", "space_group": "R-3c", "property": "the paramagnet's gap, local moments and mass enhancement, from its d electrons' repulsion", "method": {"name": "DFT+DMFT, starting from the crystal as relaxed in r²SCAN+U (U = 2.5 eV on Fe)", "program": "w2dynamics 1.1.5; Quantum ESPRESSO 7.5; TRIQS 4.0.2", "settings": {"double_counting": "following", "kelvin": 600, "anion_u": true}, "run_in": "r²SCAN+DMFT at 600 K", "by_quantity": ["band gap: r²SCAN+DMFT at 600 K, paramagnetic"], "in_general": "Dynamical mean-field theory solves open d shells' density–density repulsion by quantum Monte Carlo, without magnetic order, spin–orbit coupling or correlations between atoms. It starts from DFT, with a fixed U lowering anions' p levels. U is from linear response (±0.5 eV), and J 70% of the atom's. Gaps are mostly within 1 eV of measurement (Fe₂O₃'s is nearly doubled), γ within about threefold. Some Mott insulators stay metallic. Its bands are r²SCAN's, or PBEsol's if that loop fails, lets a d count run away or loses a high spin. In our tests its gaps on r²SCAN's and PBEsol's bands differed by up to about 0.8 eV, either way. On r²SCAN's its γ was lower in 9 of 10 metals, typically by 15%, and so further below measurement in 8. On r²SCAN's bands over a third of the high-spin oxides of Mn, Fe and Co didn't settle, and so got no values. On PBEsol's, the fluoride MnF₂'s gap is 2 to 4 eV too narrow. Quantum ESPRESSO gives the bands and U. TRIQS gives the orbitals and lattice sums, and w2dynamics the Monte Carlo, which TRIQS repeats. Our own scripts run the loop, fit the self-energy, and derive gaps, masses and γ.", "caveats": ["A broad band may give none, though it holds many states. The gap is found from a self-energy that is continued from imaginary frequencies, so gaps that differ by under about 0.4 eV may differ only by noise.", "Hund's coupling, the double counting and the use of a U on anions were chosen here to suit measured gaps, masses and heat capacities, perhaps including this crystal's."]}, "notes": ["DFT+DMFT of the paramagnet at 600 K, by w2dynamics and TRIQS on Quantum ESPRESSO's r²SCAN bands without spin (with a GGA's pseudopotentials). The p levels are lowered by a fixed U, from linear response in other compounds: 8 eV on O. The d shells have U from linear response in PBEsol and J at 70% of the free atom's: 7.3 and 0.82 eV for Fe."], "structure": {"cell": {"a": 4.633, "c": 14.535}, "sites": [["Fe", "6b", 0, 0, 0], ["B", "6a", 0, 0, 0.25], ["O", "18e", 0.2972, 0, 0.25]], "relaxed_in": "r²SCAN+U (U = 2.5 eV on Fe)", "starting_structure": "a measured one from the Crystallography Open Database"}, "values": {"paramagnet's_state_by_DMFT_(insulator_semimetal_bad_metal_damped_metal_or_Fermi_liquid)": "insulator", "paramagnet's_gap_by_DMFT_in_eV": 3.8, "magnetic_ions'_share_of_the_states_at_the_poorer_edge_of_the_gap_by_DMFT_taken_as_0_if_there_is_no_gap_or_a_wide_band_sets_it_in_%": 54, "mass_enhancement_by_DMFT": null, "electronic_heat_capacity_coefficient_γ_by_DMFT_per_formula_unit_in_mJ/(mol_K²)": null, "paramagnet's_largest_lasting_local_moment_along_one_axis_by_DMFT_in_μB": 4.7, "largest_instantaneous_local_moment_along_one_axis_by_DMFT_in_μB": 4.76}, "notes_on_the_results": {"notes": ["The paramagnet is an insulator, with a gap of 3.8 eV, where the bands have none. In their nearest 0.5 eV, the main bodies of states are 54% Fe d on the filled side and 98% Fe d on the empty one.", "Fe's d shell holds 5.25 electrons with its share of the bonds (6.04 in the bands), and that number fluctuates by ±0.47. Electrons in each orbital, lowest level first (x lies along a, and z at right angles to a and b): t₂g 1.02 × 2; t₂g (dz²) 1.03; eg 1.09 × 2.", "Fe's moment is 4.76 μB at any instant, as a root mean square along one axis, and 4.73 μB of that lasts rather than being screened. Its d states peak at about −2.5, +2.0 and +3.4 eV from the middle of the gap. Peaks that lie over 1 eV away are rough, and may merge. A broad band may give none, though it holds many states. The gap is found from a self-energy that is continued from imaginary frequencies, so gaps that differ by under about 0.4 eV may differ only by noise."]}, "run_times": {"this_calculation": ["Quantum ESPRESSO, DFPT@PBEsol linear-response Hubbard U with its ground state (10 atoms, 1 perturbed atom, coarse k- and q-meshes): 4.7 min on 16 vCPUs (AMD EPYC)."]}}